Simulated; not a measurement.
{"formula": "FrYMnSe3", "space_group": "Cmcm", "property": "electric field gradients and quadrupole couplings", "method": {"name": "r²SCAN+rVV10", "program": "dft", "known_error": "In our tests on 74 crystals, none a known magnet or with a U, 83 quadrupole couplings lay typically 10% from the measured ones, but small ones can be far off, and in four salts with nearly degenerate d orbitals Fe's Mössbauer splittings were mostly 1.6 to 3 times too large."}, "notes": ["The gradients are for atoms at rest. Vzz is the tensor's principal value of largest size. A coupling is the size of eQVzz/h, for the isotope's tabulated quadrupole moment Q (Stone, IAEA, INDC(NDS)-0833, 2021). A site's number counts its element's sites in the structure's order.", "We haven't compared a gradient at Fr with measurement, so the known error doesn't cover it.", "The gradients are those of the magnetic state, whose order, uneven filling of the orbitals or slight distortion can give a site a gradient or an asymmetry that the structure's symmetry forbids. Where it makes a site's atoms differ, the largest is given. An NQR line leaves out the hyperfine field of that order, which would split it.", "The values leave out spin–orbit coupling.", "The remaining notes are on the crystal's structure and ground state.", "Nearly all the compounds of Fr from which the hull is built are copies of like elements' compounds, so a missing competing phase is likelier than usual.", "Without a U, the gap in r²SCAN+rVV10 of a compound with moments on an open d shell can be several times too narrow.", "r²SCAN+rVV10 can choose the wrong magnetic order, or give one to a crystal that really has none."], "structure": {"cell": {"a": 4.178, "b": 16.089, "c": 11.035}, "sites": [["Fr", "4c", 0, 0.2606, 0.25], ["Y", "4a", 0, 0, 0], ["Mn", "4c", 0, 0.5407, 0.25], ["Se", "4c", 0, 0.9492, 0.25], ["Se", "8f", 0, 0.3828, 0.5545]], "relaxed_in": "r²SCAN+rVV10", "starting_structure": "a guess, made by putting other elements into another crystal's structure, with its cell estimated from like compounds, by learned potentials and a fit to DFT's volumes"}, "values": {"sites": {"Fr": {"Vzz_1e21_V_per_m2": 15.5, "asymmetry": 0.33}, "Y": {"Vzz_1e21_V_per_m2": 3.19, "asymmetry": 0.44}, "Mn": {"Vzz_1e21_V_per_m2": -3.36, "asymmetry": 0.25, "Vzz_axis": "along c", "isotope": "55Mn", "quadrupole_coupling_size_MHz": 26.8, "highest_NQR_line_MHz": 7.94}, "Se1": {"Vzz_1e21_V_per_m2": 4.59, "asymmetry": 0.04}, "Se2": {"Vzz_1e21_V_per_m2": 5.9, "asymmetry": 0.09}}}, "ground_state": {"method": "r²SCAN+rVV10", "program": "dft", "energy_above_hull_meV_per_atom": 0, "magnetic_order": "antiferromagnetic"}, "notes_on_the_results": {"notes": ["By Löwdin's projections, Mn's d orbitals hold 5.40 electrons, and dxy + dx²−y² − (dxz + dyz)/2 − dz² is −0.03, with z along the axis of Vzz. These counts move charge from anions to cations, so they compare only between sites with like neighbours, and to about 0.03 electron. A positive imbalance makes Vzz more positive, but uneven p orbitals, which aren't counted, often outweigh it."]}, "run_times": {"this_property": ["r²SCAN+rVV10 single point with electric field gradients (24 atoms, 60 k-points, spin-polarised): 2.3 min on 16 vCPUs (Intel Xeon).", "r²SCAN+rVV10 single point (24 atoms, 60 k-points, spin-polarised): 3.6 min on 16 vCPUs (Intel Xeon).", "Together these used 94 vCPU-minutes."]}}